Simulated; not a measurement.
{"formula": "Ca2Pd3Ga5", "space_group": "Ibam", "property": "orbital make-up of the electronic states", "method": {"name": "r²SCAN, with Löwdin's projections of the states", "program": "our DFT code", "known_error": "In our tests on 61 crystals, our DFT code and VASP agreed within 0.05 eV on a centre and 1 point on a share nine times in ten, but another choice of orbitals often changes a share by 10 to 60% of itself, and typically moves a centre by 0.1 eV, or by 0.3 for an early metal's d and 0.7 for a metal's p."}, "notes": ["Our DFT code projects the states on free atoms' orbitals, made orthogonal by Löwdin's method, and our own script averages over energy, so counts and shares are approximate.", "A shell's centre is the mean energy of the middle 80% of its filled states, over all its element's atoms, and its marks are the means around their 10% and 90% points. Its count includes its share of the bonds, so a formally empty shell has one too.", "Energies are from the Fermi level, and states are counted down to −12 eV, or −17 for Ga 4s and Ga 4p. A shell may have gaps between its marks, so its centre is a mean and needn't be a level. Weight in a distant band can pull a mark far out, and the centre too.", "Densities of states are of both spins, and are converged to about 5%, except beside narrow peaks and in dips. Those at the Fermi level are averaged over about 0.1 eV, so beside a steep edge they take in its tail.", "The rest of the states lies in shells that aren't named, such as most elements' outer s, or in no orbital, as between the atoms. Most metals' empty p shells aren't projected on, so their neighbours' counts and shares take in part of that weight.", "The empty d shell of Ca is projected on for the shares, and not for the counts.", "The d shell of Ca is wide enough to take in part of the neighbours' states, so its weight at the Fermi level can be too high."], "values": {"filled_shells": {"Pd 4d": {"electrons_per_atom": 9.3, "centre_eV": -3.56, "lower_mark_eV": -4.9, "upper_mark_eV": -2.2}, "Ga 4s": {"electrons_per_atom": 1.2, "centre_eV": -6.4, "lower_mark_eV": -9.2, "upper_mark_eV": -1.8}, "Ga 4p": {"electrons_per_atom": 2.3, "centre_eV": -2.95, "lower_mark_eV": -7.1, "upper_mark_eV": -0.5}}, "states_at_the_fermi_level_per_eV_per_atom": 0.38, "mean_states_per_eV_per_atom_in_ranges_from_the_fermi_level": {"−1.5 to 0 eV": 0.44, "−0.3 to 0 eV": 0.37, "0 to 0.3 eV": 0.36, "0 to 1.5 eV": 0.34}, "shares_at_the_fermi_level_percent": {"Ga 4p": 52, "Ca 3d": 18, "Pd 4d": 16, "Ga 4s": 7, "the rest": 7}, "states_at_the_fermi_level_per_eV_per_atom_of_its_element": {"Ca 3d": 0.33, "Pd 4d": 0.21, "Ga 4s": 0.051, "Ga 4p": 0.39}}, "structure": {"cell": {"a": 10.113, "b": 12.823, "c": 5.762}, "sites": [["Ca", "8j", 0.2272, 0.36, 0], ["Pd", "4a", 0, 0, 0.25], ["Pd", "8j", 0.092, 0.6447, 0], ["Ga", "4b", 0.5, 0, 0.25], ["Ga", "8g", 0, 0.2082, 0.25], ["Ga", "8j", 0.1684, 0.0967, 0]], "relaxed_in": "r²SCAN", "starting_structure": "a calculated one from the Open Quantum Materials Database"}, "ground_state": {"method": "r²SCAN", "program": "our DFT code", "energy_above_hull_meV_per_atom": 0, "magnetic_order": "none"}, "notes_on_the_results": {"notes": ["Within 1.5 eV of the Fermi level the density of states, per eV and atom and averaged over about 0.1 eV, is highest (0.52) at −1.15 eV. Within 1.5 eV of the Fermi level it is lowest (0.26) at +1.25 eV."]}, "run_times": {"this_property": ["Our DFT code, r²SCAN single point with density of states, 2 runs (20 atoms, 7×7×7 k-mesh, 13×13×13 k-mesh for the density of states): 2.0 to 3.9 min each on 16 vCPUs.", "Of these, the runs added for the analysis of the shells (methods run: r²SCAN) used 62 vCPU-minutes.", "Of these, the runs added for the analysis of the Fermi level (methods run: r²SCAN) used 33 vCPU-minutes.", "A calculation may also rest on runs that weren't added for it."]}}